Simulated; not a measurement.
{"formula": "FeOsO4", "space_group": "I4_1md", "property": "magnetic ground state among collinear orders", "method": {"name": "r²SCAN+U (U = 2.5 eV on Fe)", "program": "dft", "known_error": "On oxides and halides with a U in our tests, it told rightly whether a magnet has a net moment or is an antiferromagnet in 158 of 184, missed measured ordered moments by 0.3 μB on average, and gave an order to 10 of 11 that really have none. Its competing phases and elements may have used any of our builds. Put on one zero, their energies agreed within 0.13 meV per atom in nine of ten, but about one magnetic run in fifty ended in another state."}, "notes": ["The moments are spins alone, and a site's is that within a sphere whose radius is about 0.4 of its atom's shortest bond. That holds only a third to three quarters of a 4d or 5d ion's spin.", "A label such as O1 counts that element's sites, in the structure's order.", "The values with spin–orbit coupling rest on a further run, with no atom moved and the spins started along c. All the others leave it out.", "The ground state's two gaps alone don't show whether spin–orbit coupling has inverted the bands.", "The magnetic orders were compared without spin–orbit coupling, which is strong on Os, and can change which is lowest."], "caution": "Some of these results are doubtful; see the notes after them.", "values": {"magnetic_order": "antiferromagnetic", "kind_of_order_is_decided_in_this_method": true, "net_moment_μB_per_formula_unit": 0.0, "site_moments_μB": {"Fe": [3.9, -3.9], "Os": [1.12, -1.12], "O1": [0.13, -0.13], "O2": [0.1, -0.1]}, "with_spin_orbit": {"sizes_of_spin_moments_μB": {"Fe": 3.9, "Os": 1.07}}, "without_it_on_the_same_k_points": {"sizes_of_spin_moments_μB": {"Fe": 3.9, "Os": 1.12}}, "list_of_orders": [{"order": "the ground state's order (spins opposed in all of the Fe–Fe pairs at 3.56 Å and none at 5.49 Å)", "energy_meV_per_magnetic_atom": -104}, {"order": "spins opposed in 3/4 of the Fe–Fe pairs at 3.56 Å and half at 5.49 Å", "energy_meV_per_magnetic_atom": -42}, {"order": "spins opposed in half of the Fe–Fe pairs at 3.56 Å and half at 5.49 Å", "energy_meV_per_magnetic_atom": -23}, {"order": "parallel spins on Fe with Os opposed", "energy_meV_per_magnetic_atom": -19.2}, {"order": "parallel spins on Fe with Os opposed (0.7 μB on Os)", "energy_meV_per_magnetic_atom": 0}]}, "structure": {"cell": {"a": 6.481, "c": 6.088}, "sites": [["Fe", "4a", 0, 0, 0], ["Os", "4a", 0, 0, 0.4872], ["O", "8b", 0, 0.198, 0.2507], ["O", "8b", 0, 0.1982, 0.7312]], "relaxed_in": "r²SCAN+U (U = 2.5 eV on Fe)", "starting_structure": "a calculated one from the Open Quantum Materials Database"}, "ground_state": {"method": "r²SCAN+U", "program": "dft", "energy_above_hull_meV_per_atom": 6}, "notes_on_the_results": {"notes": ["By their coarse meshes of k-points, the list's energies can be several meV off.", "The crystal lies 6 meV per atom above another structure of this formula, one from our own calculations in space group P2_12_12.", "Spins are parallel out to 3.12 Å, and opposed in all of the Fe–Os pairs at 3.55 Å and in all of the Fe–Fe pairs at 3.58 Å. The spins form alternating (110) layers, 2.3 Å apart.", "This is the lowest state found from 13 collinear starts. The list's distances and energies, per Fe or Os atom, are from rougher runs with fewer k-points, on the structure relaxed from parallel spins. With the two compared states relaxed and with the full k-points, this state lies 84 meV per Fe or Os atom below the state whose large Fe spins are parallel. The list leaves out further states, from −28 up.", "The electrons with a U may settle in several states, and this is the lowest that a search found in this cell.", "The crystal has moments on Os, which has no U, and in our tests on such compounds so narrow a gap in r²SCAN+U was typically a seventh of HSE06's."]}}